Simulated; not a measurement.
{"formula": "Ir2MoAl", "space_group": "P4/mmm", "property": "relaxed structure and formation energy", "method": {"name": "r²SCAN", "program": "our DFT code", "known_error": "On alloys and other crystals with few anions or none in our tests, it missed measured formation enthalpies by 0.05 eV per atom and volumes by 1.5% on average. Its competing phases and elements may have used any of our builds. Put on one zero, their energies agreed within 0.13 meV per atom in nine of ten, but about one magnetic run in fifty ended in another state."}, "notes": ["A learned potential took the relaxation's first steps, and DFT finished it. No distortion of lower symmetry was looked for, except any that an order of spins or orbitals brings, so the crystal may be unstable against one.", "The values with spin–orbit coupling rest on a further run, with no atom moved. All the others leave it out. In our tests on six compounds, our DFT code and VASP differed by 0.01 eV per atom on average in the coupling's effect on the formation energy.", "The hull is built from a list of measured and predicted phases of these elements, in the same method. Most of those were relaxed by a learned potential and then loosely by DFT, which in a few left the potential's cell as it was.", "In our tests the cohesive energies of 22 transition metals missed by 0.4 eV per atom on average, and a compound carries its elements' errors in proportion.", "The states at the Fermi level are averaged over about 0.1 eV.", "The formation energy is relative to fcc Ir, bcc Mo and fcc Al.", "Our list of phases has no other structure of this formula, so none was compared."], "values": {"formation_energy_eV_per_atom": -0.678, "energy_above_hull_meV_per_atom": 11, "cohesive_energy_eV_per_atom": 6.55, "band_gap_eV": 0.0, "states_at_fermi_level_per_eV_per_atom": 0.24, "unenhanced_sommerfeld_coefficient_mJ_per_K2_per_mol_of_atoms": 0.56, "density_g_per_cm3": 14.95, "volume_Å3_per_atom": 14.09, "magnetic_order": "none", "formation_energy_with_spin_orbit_eV_per_atom": -0.661, "band_gap_with_spin_orbit_eV": 0.0, "states_at_fermi_level_with_spin_orbit_per_eV_per_atom": 0.24, "dimensions_of_bonding": 3, "is_polar": false, "nearest_neighbours_Å": {"Ir–Al": 2.58, "Ir–Mo": 2.75}, "neighbours": {"Ir": "4 Al at 2.58 Å, 4 Mo at 2.75 Å and 4 Ir at 2.84 Å", "Mo": "8 Ir at 2.75 Å and 4 Mo at 2.84 Å [cuboctahedron]", "Al": "8 Ir at 2.58 Å and 4 Al at 2.84 Å [cuboctahedron]"}, "shortest_distances_of_other_pairs_Å": {"Mo–Al": 3.5}, "lowest_mixture_of_other_formulas": [{"formula": "IrAl", "space_group": "Pm-3m", "share_of_atoms": 0.5, "formation_energy_eV_per_atom": -1.037, "structure_is_from": "the Materials Project"}, {"formula": "MoIr", "space_group": "Pmma", "share_of_atoms": 0.5, "formation_energy_eV_per_atom": -0.34, "structure_is_from": "the Materials Project"}], "energy_above_that_mixture_meV_per_atom": 11}, "structure": {"cell": {"a": 2.837, "c": 7.002}, "sites": [["Ir", "2g", 0, 0, 0.268], ["Mo", "1c", 0.5, 0.5, 0], ["Al", "1d", 0.5, 0.5, 0.5]], "relaxed_in": "r²SCAN", "before_relaxation": {"source": "a calculated one from the Alexandria database", "space_group": "P4/mmm", "cell": {"a": 2.854, "c": 7.065}, "sites": [["Ir", "2g", 0, 0, 0.2682], ["Mo", "1c", 0.5, 0.5, 0], ["Al", "1d", 0.5, 0.5, 0.5]]}}, "notes_on_the_results": {"notes": ["No lower state came from starting with parallel or opposed spins."]}, "run_times": {"relaxation_and_ground_state": ["The learned potential PET-MAD, first guess at the structure, which DFT may not use (4 atoms): 13 s on 4 vCPUs (AMD EPYC).", "Our DFT code, r²SCAN single point, 9 runs: from 5 s (4 atoms, 576 k-points, light settings) to 23 s (8 atoms, 288 k-points, spin-polarised, light settings) on 4 vCPUs (AMD EPYC), summing to 88 s.", "Our DFT code, r²SCAN relaxation (4 atoms, 726 k-points, 6 steps): 11 s on 4 vCPUs (AMD EPYC).", "Our DFT code, r²SCAN relaxation (4 atoms, 3,888 k-points, 5 steps): 13 s on 16 vCPUs (AMD EPYC).", "Our DFT code, r²SCAN single point with band energies (4 atoms, 768 k-points, bands at 337 k-points): 10 s on 4 vCPUs (AMD EPYC).", "Our DFT code, r²SCAN single point with density of states (4 atoms, 2,744 k-points): 14 s on 4 vCPUs (AMD EPYC).", "Our DFT code, r²SCAN+SOC single point with density of states (4 atoms, 2,744 k-points): 12 s on 16 vCPUs (AMD EPYC).", "Together these used 16 vCPU-minutes."]}}